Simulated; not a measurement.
{"formula": "CuMnHfS4", "space_group": "Imma", "property": "lattice thermal conductivity", "of": {"temperature_K": 300}, "method": {"name": "the phonons' Boltzmann equation with three-phonon, four-phonon and isotope scattering but none by electrons or spins, and wave-like tunnelling between branches, on forces from r²SCAN", "program": "The DFT code, phono3py 4.13 and FourPhonon 1.3, with our own scripts for the force constants", "known_error": "In our test of r²SCAN near 300 K on 44 crystals that are bonded in three dimensions, it lay typically 13% above single crystals' measured values and 50% above polycrystals', and one in ten was off by a factor of 2. None of those was a metal or a magnet, or held hydrogen."}, "notes": ["The crystal is taken as perfectly ordered, and any mixing of its elements on one kind of site, as in a solid solution, would usually lower the conductivity, and greatly if their masses differ widely.", "The conductivity is a mean over directions, for the perfect lattice as it is at 0 K, whether or not that survives to this temperature.", "The force constants were fitted to the forces in 100 randomly displaced supercells, without the long-range forces of Born charges, which need a gap.", "The forces are those of the antiferromagnetic state that was calculated, at 0 K. Heat that the spins carry is left out, and so is their scattering of phonons. That scattering would lower the lattice's part, above all where the spins are disordered.", "In r²SCAN the crystal has no gap, or one of under 0.1 eV. Heat that electrons carry, which is most of a good metal's, is left out, and so is their scattering of phonons. In our test, InAs, InSb and black phosphorus, whose calculated gaps are under 0.1 eV, came within 13% of their measured conductivities. Cu, TiC and θ-TaN came within 15% of the lattice's part in published calculations that have that scattering, but W was 4 times as high. Al was about 2 to 3.5 times as high as published even without it. TiN, HfN, TaC and NbC, which were checked for their high values, were 4 to 9 times as high as published lattice parts.", "The strongest bonds set the cubic forces' share, which says little of a loosely held atom.", "The carriers' medians are weighted by the heat that each mode carries, and that of the free path needn't be the product of the other two. These medians follow whichever modes still carry the heat, so more scattering can raise them.", "Branches are counted from the lowest at each wavevector.", "The phonons' mesh has 630 wavevectors, and a listed mode's share of the heat is that of all its equivalent wavevectors together. The modes nearest Γ also stand for the longer waves that the mesh misses, so their shares, and those of the lowest frequencies, depend on the mesh.", "Tunnelling between branches is in the conductivity, and is left out of the shares of the heat and of the medians.", "An element's sites are numbered in the order in which the structure lists them.", "The heat capacity and the diffusivity too are the vibrations' alone.", "The supercells' electrons are smeared by 0.2 eV, which weakens any anomaly that comes from the Fermi surface.", "Wavevectors q are in the reciprocal axes of the conventional cell.", "The values leave out spin–orbit coupling.", "The remaining notes are on the crystal's structure and ground state.", "r²SCAN can give a metal moments that are too large, or that the real one lacks, and can choose the wrong order."], "caution": "The crystal's structure or ground state is in some doubt; see the notes after the results.", "structure": {"cell": {"a": 7.162, "b": 7.097, "c": 10.498}, "sites": [["Cu", "4e", 0, 0.25, 0.6124], ["Mn", "4a", 0, 0, 0], ["Hf", "4c", 0.25, 0.25, 0.25], ["S", "8h", 0, 0.0014, 0.2506], ["S", "8i", 0.2308, 0.25, 1.005]], "relaxed_in": "r²SCAN", "starting_structure": "a calculated one, made by putting other elements into a structure from the Materials Project or the Crystallography Open Database and relaxing it with the learned potential PET-OMat"}, "values": {"conductivity_W_per_m_K": 3.8, "conductivity_by_axis_W_per_m_K": {"a": 4.6, "b": 3.9, "c": 2.8}, "isotopically_pure_conductivity_W_per_m_K": 3.8, "conductivity_in_100_nm_grains_W_per_m_K": 2.0, "conductivity_by_axis_within_one_100_nm_grain_W_per_m_K": {"a": 2.7, "b": 1.9, "c": 1.5}, "frequency_below_which_heat_is_carried_in_100_nm_grains_cm-1": {"50%": 48, "90%": 162}, "percent_of_heat_by_the_lowest_three_branches_in_100_nm_grains": 65, "lattice_thermal_diffusivity_mm2_per_s": 1.9, "isochoric_heat_capacity_MJ_per_m3_K": 1.99, "heat_carriers": {"median_free_path_nm": 85, "median_speed_km_per_s": 2.5, "median_lifetime_ps": 27, "percent_of_heat_capacity_that_carries_half_the_heat": 0.27}, "frequency_below_which_heat_is_carried_cm-1": {"50%": 35, "90%": 101}, "percent_of_heat_by_frequency_cm-1": {"0 to 20": 20, "20 to 40": 40, "40 to 60": 20, "60 to 80": 6, "80 to 100": 3, "100 to 120": 2, "120 to 140": 1, "140 to 160": 1, "160 to 180": 0, "over 180": 5}, "percent_of_heat_by_branch": {"1": 21, "2": 37, "3": 22, "4": 1, "5": 5, "6": 1, "7 to 42": 12}, "modes_that_carry_the_most_heat": [{"branch": 2, "at": "q = (0, 1/9, 0)", "equivalent_wavevectors": 2, "frequency_cm-1": 15, "speed_km_per_s": 2.8, "lifetime_ps": 370, "percent_of_heat": 5.8}, {"branch": 3, "at": "q = (1/7, 0, 0)", "equivalent_wavevectors": 2, "frequency_cm-1": 35, "speed_km_per_s": 5.2, "lifetime_ps": 63, "percent_of_heat": 4.8}, {"branch": 3, "at": "q = (0, 1/9, 0)", "equivalent_wavevectors": 2, "frequency_cm-1": 26, "speed_km_per_s": 4.7, "lifetime_ps": 96, "percent_of_heat": 4.3}, {"branch": 2, "at": "q = (0, 0, 1/5)", "equivalent_wavevectors": 2, "frequency_cm-1": 18, "speed_km_per_s": 2.7, "lifetime_ps": 170, "percent_of_heat": 3.3}, {"branch": 1, "at": "q = (1/7, 1/9, 0)", "equivalent_wavevectors": 4, "frequency_cm-1": 23, "speed_km_per_s": 2.5, "lifetime_ps": 110, "percent_of_heat": 3.0}, {"branch": 2, "at": "q = (1/7, 0, 0)", "equivalent_wavevectors": 2, "frequency_cm-1": 18, "speed_km_per_s": 2.6, "lifetime_ps": 150, "percent_of_heat": 2.9}, {"branch": 2, "at": "q = (1/7, 1/9, 0)", "equivalent_wavevectors": 4, "frequency_cm-1": 24, "speed_km_per_s": 2.8, "lifetime_ps": 80, "percent_of_heat": 2.8}, {"branch": 1, "at": "q = (0, 0, 1/5)", "equivalent_wavevectors": 2, "frequency_cm-1": 17, "speed_km_per_s": 2.5, "lifetime_ps": 170, "percent_of_heat": 2.8}], "heat_capacity_weighted_anharmonic_linewidth_percent_of_frequency": 3.1, "cubic_forces_at_classical_thermal_displacements_percent_of_harmonic": 21, "four_phonon_percent_of_heat_carrying_phonons_scattering": 11, "tunnelling_percent_of_conductivity": 6}, "ground_state": {"method": "r²SCAN", "program": "dft", "energy_above_hull_meV_per_atom": 2, "magnetic_order": "antiferromagnetic", "kind_of_order_is_decided_in_this_method": false}, "notes_on_the_results": {"notes": ["The conductivity would be 12% higher without four-phonon scattering, and unchanged in the relaxation-time approximation.", "Our own correction for the longest sound waves, which phono3py's mesh samples poorly, gives 18% of the conductivity.", "The grains' walls are taken to scatter every phonon. The conductivity in grains includes 0.21 W/(m K) of tunnelling, which was calculated again with the walls' scattering added to the modes' widths. The values by axis within one grain include tunnelling.", "Tunnelling isn't calculated again for the mean values without four-phonon scattering and with one isotope of each element, but is held at 0.21 W/(m K).", "By the fitted force constants, the lowest optical mode at Γ is 58 cm⁻¹, moving the atoms mostly along c, with 84% of its kinetic energy on Hf; and the lowest mode of the waves that double the cell, at q = (0, 1/2, 1/2), is 38 cm⁻¹, with 64% of its kinetic energy on Hf, 19% on S (11% on S2) and 10% on Cu. Under 40 cm⁻¹ the fit can be off by tens of cm⁻¹, and can hide a weak instability. A mode can be low because its atoms are heavy, so these shares needn't show which atom is held most loosely.", "A separate calculation of its harmonic spectrum, by frozen waves, found no imaginary mode at its own wavevectors.", "The remaining notes are on the crystal's structure and ground state.", "The magnetic order is undecided, since the lowest states are too close to rank with confidence.", "Against the structure on which the magnetic orders were first compared, the lowest one's relaxation strains the crystal by up to 3.2% and shifts atoms by up to 0.06 Å.", "The ground state's bands, in r²SCAN, touch or overlap only slightly, and that functional can close a real gap."]}, "run_times": {"this_property": ["Drawing of randomly displaced supercells: 1 s on 4 vCPUs (AMD EPYC).", "r²SCAN single point, 104 runs (spin-polarised): from 38 s (42 atoms, 24 k-points) to 3.7 min (70 atoms, 36 k-points) on 16 vCPUs (AMD EPYC), summing to 2.5 h.", "phono3py and FourPhonon, phonon Boltzmann transport with three-phonon scattering and randomly sampled four-phonon processes, after a fit of force constants to given forces (14 atoms, 630 three-phonon q-points): 4.0 min on 16 vCPUs (AMD EPYC).", "Together these used 42 vCPU-hours."]}}